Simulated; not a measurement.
{"formula": "Ce2NiN2", "space_group": "I4/mmm", "property": "magnetic ground state among collinear orders", "method": {"name": "r²SCAN", "program": "dft", "known_error": "On compounds of Ce, Yb and the actinides in our tests, it told rightly whether a magnet has a net moment or is an antiferromagnet in 29 of 41, and gave moments to 30 of 43 that have no magnetic order. Its competing phases and elements may have used any of our builds. Put on one zero, their energies agreed within 0.13 meV per atom in nine of ten, but about one magnetic run in fifty ended in another state."}, "notes": ["The moments are spins alone, and a site's is that within a sphere whose radius is about 0.4 of its atom's shortest bond.", "r²SCAN leaves the 4f electron of trivalent Ce at the Fermi level, which can make an insulator a metal. A partly filled 4f shell has several states in r²SCAN, and a calculation can end in one that is up to 0.1 eV per atom above the lowest.", "The moment on Ce is the spin alone, without the orbital moment, which opposes the spin and is usually larger."], "caution": "Some of these results are doubtful; see the notes after them.", "structure": {"cell": {"a": 3.593, "c": 11.898}, "sites": [["Ce", "4e", 0, 0, 0.3539], ["Ni", "2a", 0, 0, 0], ["N", "4e", 0, 0, 0.1581]], "relaxed_in": "r²SCAN", "starting_structure": "a calculated one from the Alexandria database"}, "values": {"magnetic_order": "antiferromagnetic", "kind_of_order_is_decided_in_this_method": true, "net_moment_μB_per_formula_unit": 0.0, "site_moments_μB": {"Ce": [0.46, -0.46]}, "list_of_orders": [{"order": "the ground state's order (spins opposed in all of the Ce–Ce pairs at 3.43 Å, all at 3.53 Å and none at 5.07 Å)", "energy_meV_per_magnetic_atom": -6.4}, {"order": "spins opposed in all of the Ce–Ce pairs at 3.43 Å, none at 3.53 Å and none at 5.07 Å (0.3 μB on Ce)", "energy_meV_per_magnetic_atom": -2.7}, {"order": "spins opposed in all of the Ce–Ce pairs at 3.43 Å, half at 3.53 Å and all at 5.07 Å (0.3 μB on Ce)", "energy_meV_per_magnetic_atom": -2.5}, {"order": "spins opposed in none of the Ce–Ce pairs at 3.43 Å, all at 3.53 Å and none at 5.07 Å (0.2 μB on Ce)", "energy_meV_per_magnetic_atom": -2.1}, {"order": "no moments", "energy_meV_per_magnetic_atom": 0}]}, "ground_state": {"method": "r²SCAN", "program": "dft", "energy_above_hull_meV_per_atom": 0}, "notes_on_the_results": {"notes": ["By their coarse meshes of k-points, the list's energies can be several meV off.", "Spins are opposed in all of the Ce–Ce pairs at 3.48 Å and in all at 3.55 Å. The spins form alternating (001) layers, 2.5 to 3.5 Å apart. The pairs that N bridges at over 140° are Ce–N–Ce at 5.08 Å (174°), all parallel. Only some starts reach its moments, and DFT often gives such a metal moments that the real one lacks, so this one's may not be real.", "This is the lowest state found from 11 collinear starts. The list's distances and energies, per Ce, are from rougher runs with fewer k-points, on the structure relaxed from parallel spins. With the two compared states relaxed and with the full k-points, this state lies 9.8 meV per Ce below the state without moments."]}}